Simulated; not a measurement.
{"formula": "YBiSe3", "space_group": "P2_1/m", "property": "point defect", "of": {"defect": "Se on Bi's site"}, "method": {"name": "HSE06 supercell at one k-point, with the atoms held where r²SCAN+rVV10 left them after a search in PBEsol, and corrected for its size", "program": "VASP 6.6.1, with our DFT code for the band gap and the permittivities, and pydefect 0.10.1 for the correction", "known_error": "This sort of defect wasn't checked systematically, but donors' levels deeper than 0.1 eV were 0.3 eV from measured ones on average, and anion vacancies' 0.5 eV; it binds localised holes less deeply than our study in r²SCAN, by up to 2 eV in the widest gaps."}, "notes": ["Charges from +1 to −3 were calculated, in a supercell of 50 atoms whose images lie 10.9 Å apart. There, at one mean-value k-point, away from Γ, VASP relaxed 20 defect structures with PBEsol, and then, with r²SCAN+rVV10, the best at each charge that the defect held. A relaxation stops, often at its first step in the second functional, once it is predicted to gain under 4 meV more in the first or 8 meV in the second, and that gain is counted. One that runs out of steps may have up to 50 meV left. The size correction (after Kumagai and Oba) uses a static permittivity of 12 to 38 by axis.", "The remaining notes are on the crystal's structure and ground state.", "Without spin–orbit coupling, the gap in r²SCAN+rVV10 of a compound of Pb, Bi or Po can be far wider than the real one, as it is in PbTe and Bi₂Te₃.", "With spin–orbit coupling a gap in r²SCAN+rVV10 is usually too narrow, so it needn't be nearer the real one than the gap without."], "caution": "Some of these results are doubtful; see the notes after them.", "structure": {"cell": {"a": 7.117, "b": 4.118, "c": 10.389, "beta": 100.81}, "sites": [["Y", "2e", 0.235, 0.25, 0.4784], ["Bi", "2e", 0.3505, 0.25, 0.8555], ["Se", "2e", 0.5559, 0.25, 0.3531], ["Se", "2e", 0.748, 0.25, -0.0154], ["Se", "2e", 0.9761, 0.25, 0.6638]], "relaxed_in": "r²SCAN+rVV10", "starting_structure": "a calculated one from the Alexandria database"}, "values": {"host_band_gap_eV": 1.92, "stable_charges": [1, 0, -1, -3], "transition_levels": [{"charges": "+1/0", "above_valence_band_eV": 0.85, "below_conduction_band_eV": 1.07}, {"charges": "0/-1", "above_valence_band_eV": 0.86, "below_conduction_band_eV": 1.06}, {"charges": "-1/-3", "above_valence_band_eV": 1.23, "below_conduction_band_eV": 0.69}]}, "ground_state": {"method": "r²SCAN+rVV10", "program": "our DFT code", "energy_above_hull_meV_per_atom": 36, "magnetic_order": "none"}, "notes_on_the_results": {"notes": ["VASP then ran HSE06 on six of the defect's structures and on the perfect cell, with the atoms held. Those are the states that were stable in r²SCAN or might become so, and the hybrid hasn't tested any other charge. The valence-band top is the perfect cell's highest level, moved by r²SCAN's step from its k-point to the true top, and the gap of 1.9 eV is HSE06's by our DFT code. These values leave out spin–orbit coupling, which narrows the ground state's gap by 0.78 eV.", "As the Fermi level rises through the gap, the defect's charge goes from +1 to 0, then −1, then −3. (+1/0) lies 0.85 eV above the valence-band top and 1.07 eV below the conduction-band bottom. (0/−1) lies 0.86 eV above the valence-band top and 1.06 eV below the conduction-band bottom. (−1/−3) lies 1.23 eV above the valence-band top and 0.69 eV below the conduction-band bottom. It takes more than one electron at once (negative U), and there the charge −2 lies 0.62 eV higher.", "Counting from the valence-band top, the study from r²SCAN+rVV10's energies, in the same gap, has (+1/0) unsettled at 0.74 eV; (0/−1) at 0.94 eV; (−1/−3) at 1.14 eV. That study's energy at a charge of 0 isn't plain r²SCAN's, whose self-interaction tends to spread a carrier. The trapped hole's energy is taken from its orbital, as calculated in the same structure without that carrier.", "At a charge of +1, it has 6 Se at 2.41 to 3.33 Å, where Bi had 6 Se at 2.82 to 3.15 Å. At a charge of 0, with one unpaired electron and 67% of the atoms' spin on two Se, it has 5 Se at 2.38 to 3.32 Å, where Bi had 6 Se at 2.82 to 3.15 Å (of which 1 Se is now 3.15 Å away). At a charge of −1, it has 4 Se at 2.41 to 3.21 Å, where Bi had 6 Se at 2.82 to 3.15 Å (of which 2 Se are now 3.39 to 3.49 Å away). At a charge of −3, it has 2 Se at 2.38 to 3.03 Å and 1 Bi at 2.71 Å, where Bi had 6 Se at 2.82 to 3.15 Å (of which 4 Se are now 3.78 to 5.06 Å away), and lies 2.3 Å off the site, and one Se atom has moved 1.1 Å away from the defect's site.", "With self-interaction taken out, the study in r²SCAN traps a hole 0.94 eV from the valence-band top, at a charge of 0. Methods can differ by half an eV or more on such a carrier, even on one structure.", "At a charge of −3 it has moved so far that it is really an interstitial beside a vacancy. Only the nearest neighbours are listed, so longer bonds may be left out.", "The charge 0 is stable by only 0.01 eV, which is within this method's error, so it may not be stable at all."]}, "run_times": {"this_property": ["Our DFT code, r²SCAN single point, 2 runs (10 atoms): 10 s (36 k-points) and 18 s (144 k-points) on 4 vCPUs (AMD EPYC).", "Our DFT code, r²SCAN single point with band energies (10 atoms, 36 k-points, bands at 89 k-points): 8 s on 16 vCPUs (AMD EPYC).", "Our DFT code, r²SCAN single point with band energies, 2 runs (10 atoms, 36 k-points): 14 s (bands at 19 k-points) and 16 s (bands at 41 k-points) on 4 vCPUs (AMD EPYC).", "Our DFT code, HSE06 single point with band energies (10 atoms, 36 k-points, bands at 5 k-points): 2.4 min on 16 vCPUs (AMD EPYC).", "Our DFT code, r²SCAN single point with band energies (10 atoms, 72 k-points, bands at 4 k-points): 16 s on 4 vCPUs (AMD EPYC).", "Our DFT code, r²SCAN DFPT Γ-point phonons, permittivity and Born charges with their ground state (10 atoms, 48 k-points, further k-points of its own for the field's response): 1.7 min on 16 vCPUs (AMD EPYC).", "pydefect, finite-size charge corrections, 33 runs: 2 to 4 s each on 4 vCPUs, summing to 94 s.", "Its runs, timed or not, include those on the perfect crystal, and the semilocal search for the defect's structures."]}}